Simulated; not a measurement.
{"formula": "Dy3InC", "space_group": "Pm-3m", "property": "Seebeck coefficient against doping and temperature", "of": {"carriers": "electrons"}, "method": {"name": "Boltzmann equation at a constant relaxation time, on HSE06's bands without spin–orbit coupling, as our own script fitted them to its levels and r²SCAN's", "program": "Our DFT code and BoltzTraP2 26.3.1", "known_error": "In our tests on five undoped semimetals at 300 K, it had the wrong sign in two, and missed the measured coefficients by 8 to 79 μV/K, while it gave another, Fe₂VAl, a false gap of about 1 eV. In later tests with our DFT code on ScAs and WSi₂, whose bands overlap by over 1 eV, it had the right signs, and missed their small coefficients by up to 7 μV/K. Our only test on a doped crystal whose bands overlap by over 0.1 eV in r²SCAN was Cu₃SbSe₄, which is really a semiconductor, and there it missed measured coefficients by up to 370 μV/K. Those tests were with spin–orbit coupling."}, "notes": ["BoltzTraP2 interpolated the bands from 174 k-points that symmetry leaves distinct, and misses further points near the edges by about 4 meV.", "Each mass is that of one parabolic band with as many electrons and the same conductivity or Seebeck coefficient. Those are of the electrons alone, and count the undoped crystal's own among them.", "While one sign of carrier conducts, the coefficient depends on how the relaxation time changes with energy, and not on its length. The second set of values has scattering in proportion to the density of states, which in doped crystals missed measurements by more, nearly always falling short, and sometimes had the wrong sign. Among undoped semimetals it had the measured sign in CoSi, NbP, NbAs, TaAs and ScAs, but on r²SCAN's bands not in Fe₂VAl.", "Doping only moves the Fermi level in the static crystal's bands, which is crude at 10²¹ per cm³. Phonon drag and polarons are left out, and whether the crystal can be so doped or so heated isn't calculated.", "The remaining notes are on the crystal's structure and ground state.", "Dy is calculated as trivalent, with its 4f electrons held in the core, so their moment and levels are left out. Its PAW file is pslibrary's, regenerated with an added f projector that was set by agreement with VASP."], "caution": "Some of these results are doubtful; see the notes after them.", "values": {"net_doping_per_cm3": [1e+18, 1e+19, 1e+20, 1e+21], "seebeck_coefficient_microvolt_per_K": {"300 K": [-31, -32, -41, -29], "600 K": [-27, -29, -46, -55], "900 K": [-17, -19, -38, -76]}, "seebeck_coefficient_with_scattering_by_density_of_states_microvolt_per_K": {"300 K": [20, 19, 7, -11], "600 K": [18, 18, 12, -20], "900 K": [5, 5, 3, -23]}, "conductivity_over_relaxation_time_1e18_per_ohm_m_s": {"300 K": [14, 14, 17, 42], "600 K": [17, 17, 18, 43], "900 K": [21, 21, 22, 43]}, "undoped_seebeck_coefficient_microvolt_per_K": {"300 K": -30, "600 K": -27, "900 K": -17}, "undoped_seebeck_coefficient_with_scattering_by_density_of_states_microvolt_per_K": {"300 K": 21, "600 K": 18, "900 K": 5}, "undoped_conductivity_over_relaxation_time_1e18_per_ohm_m_s": {"300 K": 14, "600 K": 17, "900 K": 21}, "undoped_carriers_of_each_sign_per_cm3": {"300 K": 7.6e+19, "600 K": 1.1e+20, "900 K": 1.8e+20}, "fermi_level_above_the_conduction_band_bottom_eV": {"300 K": [0.12, 0.12, 0.16, 0.36], "600 K": [0.11, 0.11, 0.14, 0.35], "900 K": [0.1, 0.1, 0.13, 0.34]}, "conductivity_mass_in_electron_masses": {"300 K": [0.25, 0.25, 0.3, 0.66], "600 K": [0.34, 0.35, 0.38, 0.67], "900 K": [0.45, 0.45, 0.47, 0.68]}, "seebeck_mass_in_electron_masses": {"300 K": [0.68, 0.7, 0.76, 0.98], "600 K": [0.73, 0.73, 0.76, 0.98], "900 K": [0.81, 0.81, 0.83, 1.0]}, "highest_power_factor_over_relaxation_time_1e10_W_per_m_K2_s": {"300 K": 3.6, "600 K": 13, "900 K": 25}, "doping_at_that_power_factor_per_cm3": {"300 K": 1e+21, "600 K": 1e+21, "900 K": 1e+21}, "seebeck_coefficient_at_that_power_factor_microvolt_per_K": {"300 K": -29, "600 K": -55, "900 K": -76}, "overlap_of_these_bands_eV": 0.24}, "structure": {"cell": {"a": 4.904}, "sites": [["Dy", "3c", 0, 0.5, 0.5], ["In", "1a", 0, 0, 0], ["C", "1b", 0.5, 0.5, 0.5]], "relaxed_in": "r²SCAN", "starting_structure": "a calculated one from the Materials Project"}, "ground_state": {"method": "r²SCAN", "program": "our DFT code", "energy_above_hull_meV_per_atom": 0, "magnetic_order_without_4f_moments": "none"}, "notes_on_the_results": {"notes": ["The bands are r²SCAN's, corrected by a fit to HSE06's own levels at 76 k-points. Near the edges the fit misses a point that is left out of it by about 9 meV, on average.", "The bands have an overlap of 0.24 eV, against an overlap of 0.16 eV in r²SCAN. A narrow gap or an overlap can change much with the method, and these results with it. The 4f electrons of Dy are held in the core. That leaves out their moments, which would scatter the carriers, and their levels, which may lie in the gap and trap them.", "Within 0.3 eV of their bottom, the conduction bands have minima at a point near k = (0.18, 0, 0) (6 valleys). Here k is in the reciprocal axes of the conventional cell. Valleys with a barrier of under 15 meV between them count as one.", "These bands leave out spin–orbit coupling, which our DFT code can't give with the PAW files that we made to hold 4f in the core. It would change the coefficient wherever it splits or moves a band's edge. In VASP's r²SCAN, the bands have an overlap of 0.14 eV with it, and an overlap of 0.19 eV without.", "If the real crystal has a gap, even HSE06 may leave it too narrow or closed, since the structure was relaxed without one, which can move the bonds that set it.", "The undoped crystal's own electrons and holes change the coefficient by 10 μV/K or more up to 10²⁰ per cm³ at 300 K, up to 10²⁰ at 600 K and up to 10²⁰ at 900 K, and the second set's often at heavier doping and lower temperature too. Those values hang on the overlap, and on giving electrons and holes the same relaxation time.", "The undoped values hang on the overlap, and the coefficient above all on the assumption that electrons and holes have the same relaxation time. At 300, 600 and 900 K the two sets disagree even in its sign, so the bands alone don't settle it.", "The highest power factor is sought among the dopings of 10¹⁷ to 10²¹ per cm³ that give the coefficient the carriers' own sign, and leave the Fermi level within 0.5 eV of the overlap. At 300, 600 and 900 K it is still rising at one of those limits. At 300, 600 and 900 K its coefficient is under 100 μV/K in size, so the carriers' own conduction of heat would leave a poor thermoelectric.", "The remaining notes are on the crystal's structure and ground state.", "The ground state's bands, in r²SCAN, touch or overlap only slightly, and that functional can close a real gap."]}, "run_times": {"this_property": ["Our DFT code, r²SCAN single point with band energies, 7 runs (5 atoms, 500 k-points): from 8 s (bands at 8 k-points) to 12 s (bands at 60 k-points) on 4 vCPUs (Intel Xeon), summing to 69 s.", "Gaussian-process model of a hybrid's correction to the bands, 4 runs: 1 to 2 s each on 4 vCPUs, summing to 6 s.", "Our DFT code, HSE06 single point with band energies, 3 runs (5 atoms, 54 k-points, light settings): from 61 s (bands at 20 k-points) to 76 s (bands at 28 k-points) on 16 vCPUs (Intel Xeon), summing to 3.5 min.", "BoltzTraP2, band interpolation and Boltzmann transport (5 atoms, 8 bands, 174 irreducible k-points): 10 s on 4 vCPUs (Intel Xeon).", "BoltzTraP2, band interpolation and search for valleys (5 atoms, 8 bands, 174 irreducible k-points): 9 s on 4 vCPUs (Intel Xeon).", "Together these used 63 vCPU-minutes."]}}